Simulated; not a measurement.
{"formula": "Rb2CuZn3F12", "space_group": "P2_1/m", "property": "orbital make-up of the electronic states", "method": {"name": "r²SCAN, with Löwdin's projections of the states", "program": "our DFT code", "known_error": "In our tests on 61 crystals, our DFT code and VASP agreed within 0.05 eV on a centre and 1 point on a share nine times in ten, but another choice of orbitals often changes a share by 10 to 60% of itself, and typically moves a centre by 0.1 eV, or by 0.3 for an early metal's d and 0.7 for a metal's p."}, "notes": ["Our DFT code projects the states on free atoms' orbitals, made orthogonal by Löwdin's method, and our own script averages over energy, so counts and shares are approximate.", "A shell's centre is the mean energy of the middle 80% of its filled states, over all its element's atoms, and its marks are the means around their 10% and 90% points. Its count includes its share of the bonds, so a formally empty shell has one too.", "What a shell has below the lowest energy that is counted, as in the 2s bands of N, O and F, is left out, so its count can be short.", "In our tests against measurement (in arXiv:1505.05245 and arXiv:2007.11150), r²SCAN put the d states of Zn and Cd 1.6 to 3.2 eV too high.", "Energies are from the Fermi level, and states are counted down to −12 eV, or −17 for Rb 4p and Zn 3d. A shell may have gaps between its marks, so its centre is a mean and needn't be a level. Weight in a distant band can pull a mark far out, and the centre too.", "Densities of states are of both spins, and are converged to about 5%, except beside narrow peaks and in dips. Those at the Fermi level are averaged over about 0.1 eV, so beside a steep edge they take in its tail.", "The empty d shell of Rb isn't projected on, though those of Ca, Sr and Ba are. So the other atoms' figures take in part of that weight, and can read up to about a fifth higher than they would beside one of those three.", "The rest of the states lies in shells that aren't named, such as most elements' outer s, or in no orbital, as between the atoms. Most metals' empty p shells aren't projected on, so their neighbours' counts and shares take in part of that weight.", "These states are calculated without spin–orbit coupling, which would split Rb 4p.", "The remaining notes are on the crystal's structure and ground state.", "Without a U, r²SCAN can turn an insulating oxide or halide with moments into a metal.", "r²SCAN can give a metal moments that are too large, or that the real one lacks, and can choose the wrong order."], "structure": {"cell": {"a": 7.189, "b": 7.174, "c": 10.109, "beta": 91.42}, "sites": [["Rb", "2e", 0.0065, 0.25, 0.6277], ["Rb", "2e", 0.5141, 0.25, 0.8723], ["Cu", "2e", 0.7124, 0.25, 0.2298], ["Zn", "2a", 0, 0, 0], ["Zn", "2d", 0.5, 0, 0.5], ["Zn", "2e", 0.2201, 0.25, 0.2659], ["F", "2e", 0.0411, 0.25, 0.9362], ["F", "2e", 0.4643, 0.25, 0.1667], ["F", "2e", 0.5306, 0.25, 0.5716], ["F", "2e", 0.9491, 0.25, 0.3138], ["F", "4f", 0.163, 0.0351, 0.1517], ["F", "4f", 0.2335, 0.5673, 0.8969], ["F", "4f", 0.2669, 0.0638, 0.404], ["F", "4f", 0.3463, 0.5519, 0.6566]], "relaxed_in": "r²SCAN", "starting_structure": "a calculated one from the Alexandria database"}, "values": {"filled_shells": {"Rb 4p": {"electrons_per_atom": 6.0, "centre_eV": -7.86, "lower_mark_eV": -8.0, "upper_mark_eV": -7.7}, "Cu 3d": {"electrons_per_atom": 8.7, "centre_eV": -3.63, "lower_mark_eV": -5.8, "upper_mark_eV": -1.2}, "Zn 3d": {"electrons_per_atom": 9.8, "centre_eV": -3.67, "lower_mark_eV": -5.2, "upper_mark_eV": -1.2}, "F 2p": {"electrons_per_atom": 5.7, "centre_eV": -2.55, "lower_mark_eV": -5.1, "upper_mark_eV": -0.9}}, "states_at_the_fermi_level_per_eV_per_atom": 0.26, "mean_states_per_eV_per_atom_in_ranges_from_the_fermi_level": {"−1.5 to 0 eV": 0.76, "−0.3 to 0 eV": 0.3, "0 to 0.3 eV": 0.15, "0 to 1.5 eV": 0.049}, "shares_at_the_fermi_level_percent": {"F 2p": 64, "Zn 3d": 30, "Cu 3d": 5, "the rest": 1}, "states_at_the_fermi_level_per_eV_per_atom_of_its_element": {"Cu 3d": 0.24, "Zn 3d": 0.46, "F 2p": 0.25}}, "ground_state": {"method": "r²SCAN", "program": "our DFT code", "energy_above_hull_meV_per_atom": 0, "magnetic_order": "ferromagnetic"}, "notes_on_the_results": {"notes": ["Within 1.5 eV of the Fermi level the density of states, per eV and atom and averaged over about 0.1 eV, is highest (1.46) at the lower end of that range. Unaveraged, it is under 0.002, as in a gap or a very light band, from about +0.48 to +1.43 eV.", "The remaining notes are on the crystal's structure and ground state.", "The crystal's relaxation began in space group R-3m with 18 atoms in the primitive cell, and didn't keep that symmetry.", "The ground state's Fermi level lies about 0.5 eV below a gap of about 1.0 eV, with 2 holes between them for every 36 atoms."]}, "run_times": {"this_property": ["Our DFT code, r²SCAN single point with density of states (72 atoms, 75 k-points, 324-point k-mesh for the density of states, spin-polarised): 33 min on 16 vCPUs (Intel Xeon).", "Our DFT code, r²SCAN single point with density of states (72 atoms, 192 k-points, 324-point k-mesh for the density of states, spin-polarised): 51 min on 32 vCPUs (Intel Xeon).", "Together these used 36 vCPU-hours."]}}